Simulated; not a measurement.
{"property": "capture of carriers at a defect's level", "host": "α-quartz SiO₂", "formula": "SiO2", "space_group": "P3_221", "defect": "Mg on a site of Si next to an interstitial Cu", "symbol": "Mg_Si–Cu_i", "level": "(-2/-3)", "method": "Every value is calculated by DFT, and not measured, in our plane-wave PAW DFT code. Each is under its method's name: the screened hybrid HSE06; DD-r²SCAN, which is r²SCAN with a share of 1/ε∞ = 0.417 of unscreened exact exchange; the middle-range hybrid HISS; or plain r²SCAN, whose gap is too narrow. The cell has 144 sites, on r²SCAN's lattice, with one mean-value k-point and smooth cutoffs centred on 510 eV (HSE06 and HISS) and 540 eV (DD-r²SCAN and r²SCAN). Each charge's start came from a search of many sites, shapes and spins in r²SCAN and HSE06, on an earlier build. HSE06 relaxed those starts. To find two states that a downhill path joins, one charge's structure is then given the other charge and relaxed. Each method relaxed both states at those spins, and followed each along the line through the minima, with closed shells kept unpolarised. Lower electronic states were searched for at both minima's structures, and not at the other points. The points take a looser SCF tolerance than the default, which moved a test's energy by under 0.2 meV. Where the carrier leaves its orbital on the defect, the difference of the two curves is extended as a straight line. Levels have Kumagai and Oba's correction (Phys. Rev. B 89, 195205), and count from that method's own band edges. The ions beyond the cell are added, as a second vibration that a point charge displaces, to the relaxation energies, Huang–Rhys factors, light, barriers and cross-sections. Cross-sections follow Alkauskas, Yan and Van de Walle (Phys. Rev. B 90, 075202), on each method's anharmonic curves. All take HSE06's electron–phonon coupling with the bands within 26 meV of the edge, uncorrected for the cell's charge, and a point charge's Sommerfeld factor at HSE06's harmonic mean mass. That analysis is by our own code. There is no spin–orbit coupling, dispersion term, vibrational entropy or narrowing of the gap by vibrations.", "lab_check": {"result": "This kind missed most of the marks that were set before it was compared with measurements. Only its levels passed. The figures are HSE06's, mostly for Si, Ge and GaN, and no gate oxide or silicon nitride was checked.", "levels": "Passed in HSE06 and DD-r²SCAN, and missed in the other two. 55 of 57 were found, and missed by 0.13 eV on average (10% of the gap), and by up to 0.67. DD-r²SCAN's missed by 0.13, HISS's by 0.18 and r²SCAN's by 0.28. Differences within a host missed by 0.14 eV, which is 90% of their mean size, though those over 0.2 eV had the right sign in 93% of pairs. The only three in oxides (Ga₂O₃ and ZnO) were all about 0.4 eV too shallow (34 to 71% of their depth). HSE06's gaps of GaN and AlN are 8% too narrow, and the other hybrids' 5 to 16% too wide. Oxides' gaps may be further off.", "relaxation_energies": "Missed. 20 were too large by 0.17 eV on average (53% of the measured mean), as an offset and not a factor, and the other hybrids' were larger still. In GaN about 0.07 eV of that comes from how the measured ones are defined. Changes within a host were good to 28%, and those over 0.1 eV had the right sign in 96% of pairs. Ten phonon energies were 37% too low, largely as they leave out the ions beyond the cell.", "light": "Missed. All 16 energies were too low, by 0.45 eV on average (17%; DD-r²SCAN's missed by 12% and HISS's by 11%) and by up to 1.3 in ZnO, though changes over 0.2 eV within a host all had the right sign. Ten widths in GaN were within 11% on average, but their order was unreliable.", "cross_sections": "Missed badly. 30 of 44 got a value. The 16 that release under three times their relaxation energy were off by a median factor of 10, and by up to 10⁵. The other 14 were off by a median factor of about 6,000, and by up to 10¹⁰ or more, nearly all too low, as were all 7 at attractive centres.", "barriers": "Missed. The cross-sections' own had a value for only 11, which missed by 0.02 eV on average, or as much as their size. Of the 16 classical barriers on the curves, 8 were under 0.1 eV, and the rest were 0.12 to 2.3 eV. So a high barrier or a small cross-section here doesn't show that the real capture is slow."}, "known_error": "A random sample, of 69 levels of 25 defects, was repeated in HSE06 in a cell about twice as large, at one k-point. In gaps over 2 eV the levels moved by 0.3% of the gap on average, the relaxation energies by 1.5% of their mean and the barriers by 5% of theirs. In narrower gaps those were 1.3%, 7% and 27%, the last mostly in a few cases. Cross-sections typically moved under twofold, but at worst by over 10⁵ (in Ge). By the later, fuller set of those repeats, about one in nine distances between the minima, and one in seven Huang–Rhys factors, moved by 10% or more. Searching 26 crossings in all coordinates changed their barriers by about 20% of their mean, and lowered 5 by over 0.1 eV. In a small cell, VASP's HSE06 repeated 172 sums of the two relaxation energies to 0.3% of their mean in the wider gaps, and to 0.5% in the narrower. In one more it ended in another electronic state, and was 55% higher. A barrier that rests on an extended curve is rough. Searching 61 defects again, with three times the random moves, found a lower state at 7 of their 183 stable charges (4%).", "definitions": "Q is the mass-weighted distance along the straight line from the higher charge's minimum (x = 0) to the lower's (x = 1). A charge's relaxation energy is its energy at the other's structure above its own minimum. Its phonon energy is from the cell's curvature along Q about that minimum, and its Huang–Rhys factor counts the phonons in its relaxation. A barrier on the curves is the least classical energy at which the two states meet, with the carrier at its band's edge. Tunnelling or a crossing off the line can make a real activation energy far lower, and a repulsive centre's field adds to it. Marcus's is (released − λ)²/4λ, for the mean relaxation energy λ, where the two are within twofold. A capture is inverted if it releases more than the final charge's relaxation energy. Light's energies are vertical ones, between the level and that band's edge. They're given where they lie in the gap and both charges keep the carrier on the defect, and don't show that it glows. A width is at half height, for a Gaussian. It takes one vibration along the line for all those in the cell, and so is narrower than they would give wherever soft and stiff ones both take part. A cross-section is for direct capture by many phonons alone, into one final structure, and is the coefficient over √(3kT/m), with the density-of-states mass. It leaves out capture through excited or hydrogen-like states, other vibrations, Auger capture and light, so a real one can be far larger. The carrier is taken to be in its band, though many oxides trap holes by themselves. A host's atom between the sites, with an empty site beside it, has sometimes just swung aside by about 1 Å, with its bonds whole. A small v is a vacancy.", "notes_with_values_in_HSE06_unless_they_name_another_method": ["Some of these results are doubtful; see the notes after them."], "band_gap_eV": {"HSE06": 7.82, "DD-r²SCAN": 10.58, "HISS": 8.97, "r²SCAN": 6.61}, "level_above_valence_band_eV": {"HSE06": 6.22, "DD-r²SCAN": 8.44, "HISS": 7.03, "r²SCAN": 5.32}, "distance_between_the_minima_u½Å": {"HSE06": 3.39, "DD-r²SCAN": 3.28, "HISS": 3.52, "r²SCAN": 3.07}, "longest_move_of_an_atom_Å": {"HSE06": 0.22, "DD-r²SCAN": 0.23, "HISS": 0.24, "r²SCAN": 0.21}, "part_of_each_relaxation_energy_from_ions_beyond_the_cell_eV": 0.33, "states": [{"charge": -2, "net_spin_μB": 1, "structure_in_HSE06": "One O lies between the sites, with 2 Si at 1.63 to 1.77 Å. One O lies between the sites, with 2 Si at 1.61 to 1.84 Å and 1 Mg at 1.99 Å. One Cu lies 0.64 Å from a 4-fold site of Si, with 3 O at 1.96 to 2.12 Å and 1 Si at 2.29 Å. One Mg lies between the sites, with 6 O at 1.92 to 2.36 Å. A 2-fold site of O is empty, 1.53 Å from the O, 1.00 Å from the O and 5.14 Å from the Cu. A 2-fold site of O is empty, 5.35 Å from the O and 1.07 Å from the Cu. The two empty sites are 6.03 Å apart. Of the host's other atoms, these have drawn together: Si–Si from 3.06 to 2.55 Å.", "relaxation_energy_eV": {"HSE06": 1.18, "DD-r²SCAN": 1.28, "HISS": 1.25, "r²SCAN": 1.08}, "phonon_energy_meV": {"HSE06": 28, "DD-r²SCAN": 30, "HISS": 28, "r²SCAN": 28}, "Huang_Rhys_factor": {"HSE06": 33.0, "DD-r²SCAN": 34.0, "HISS": 35.0, "r²SCAN": 30.0}}, {"charge": -3, "net_spin_μB": 0, "structure_in_HSE06": "One O lies between the sites, with 2 Si at 1.63 to 1.78 Å. One O lies between the sites, with 2 Si at 1.60 to 1.83 Å and 1 Mg at 2.03 Å. One Cu lies about midway between a 4-fold site of Si and a 2-fold site of O, both empty, with 3 O at 2.03 to 2.47 Å and 1 Si at 2.18 Å. One Mg lies between the sites, with 6 O at 1.88 to 2.42 Å. A 2-fold site of O is empty, 1.51 Å from the O, 1.04 Å from the O and 5.26 Å from the Cu. Of the host's other atoms, these have drawn together: Si–Si from 3.06 to 2.55 Å.", "relaxation_energy_eV": {"HSE06": 1.09, "DD-r²SCAN": 1.15, "HISS": 1.13, "r²SCAN": 1.03}, "phonon_energy_meV": {"HSE06": 22, "DD-r²SCAN": 24, "HISS": 22, "r²SCAN": 24}, "Huang_Rhys_factor": {"HSE06": 36.0, "DD-r²SCAN": 37.0, "HISS": 39.0, "r²SCAN": 31.0}}], "electron_capture": {"reaction": "Mg_Si–Cu_i(-2) + e⁻ → Mg_Si–Cu_i(-3)", "centre": "repulsive", "energy_released_eV": {"HSE06": 1.6, "DD-r²SCAN": 2.14, "HISS": 1.95, "r²SCAN": 1.29}, "barrier_on_the_curves_eV": {"HSE06": 0.07, "r²SCAN": 0.02}, "Marcus's_barrier_eV": {"HSE06": 0.05, "DD-r²SCAN": 0.18, "HISS": 0.12, "r²SCAN": 0.01}, "emitted_light_eV": {"HSE06": 0.51, "DD-r²SCAN": 1.0, "HISS": 0.81, "r²SCAN": 0.26}, "its_width_at_0_K_eV": {"DD-r²SCAN": 0.58, "HISS": 0.57}, "absorbed_light_that_frees_the_carrier_eV": {"HSE06": 2.78, "DD-r²SCAN": 3.42, "HISS": 3.2, "r²SCAN": 2.37}, "doubts_on_the_cross_section": "With the coupling at Mg_Si–Cu_i(-2) instead, HSE06 gives 1.5e-24 cm². A point charge overstates the repulsion of so heavy or weakly screened a carrier.", "direct_multiphonon_cross_section_at_300_K_cm²": {"HSE06": 3.1e-23, "DD-r²SCAN": "under 1e-24", "HISS": 4.6e-24, "r²SCAN": 7.8e-23}, "in_HSE06": {"coupling_eV_per_u½Å": 0.025, "coupling_taken_at": "Mg_Si–Cu_i(-3)", "Sommerfeld_factor_at_300_K": 1.3e-08, "coefficient_at_300_K_cm³_per_s": 5.2e-16, "cross_section_cm²": {"150 K": "under 1e-24", "450 K": 4.9e-22}, "its_activation_energy_near_300_K_eV": 0.19}}, "hole_capture": {"reaction": "Mg_Si–Cu_i(-3) + h⁺ → Mg_Si–Cu_i(-2)", "centre": "attractive", "energy_released_eV": {"HSE06": 6.22, "DD-r²SCAN": 8.44, "HISS": 7.03, "r²SCAN": 5.32}, "barrier_rests_on_an_extended_curve_in": "HSE06, HISS and r²SCAN", "barrier_on_the_curves_eV": {"HSE06": "over 2.5", "DD-r²SCAN": "over 2.5", "HISS": "over 2.5", "r²SCAN": "over 2.5"}, "Marcus's_barrier_eV": {"HSE06": "over 2.5", "DD-r²SCAN": "over 2.5", "HISS": "over 2.5", "r²SCAN": "over 2.5"}, "emitted_light_eV": {"HSE06": 5.05, "DD-r²SCAN": 7.16, "HISS": 5.78, "r²SCAN": 4.24}, "its_width_at_0_K_eV": {"HSE06": 0.58, "DD-r²SCAN": 0.6, "HISS": 0.59, "r²SCAN": 0.57}, "absorbed_light_that_frees_the_carrier_eV": {"HSE06": 7.31, "DD-r²SCAN": 9.58, "HISS": 8.16, "r²SCAN": 6.35}, "doubts_on_the_cross_section": "In HSE06 the capture releases over three times its relaxation energy, where one vibration gives far too little, and other routes usually take over. An attractive centre often captures much faster through its hydrogen-like states.", "direct_multiphonon_cross_section_at_300_K_cm²": {"HSE06": "under 1e-24", "DD-r²SCAN": "under 1e-24", "HISS": "under 1e-24", "r²SCAN": "under 1e-24"}, "in_HSE06": {"coupling_eV_per_u½Å": 0.009, "coupling_taken_at": "Mg_Si–Cu_i(-3)", "Sommerfeld_factor_at_300_K": 190.0}}, "agreement_between_methods": {"the_level_lies": {"in the gap's upper half": "HSE06, DD-r²SCAN, HISS and r²SCAN"}, "the_lower_barrier_on_the_curves_is": {"the electron's": "HSE06, DD-r²SCAN, HISS and r²SCAN"}, "the_electron's_capture_is": {"inverted": "HSE06, DD-r²SCAN, HISS and r²SCAN"}, "the_hole's_capture_is": {"inverted": "HSE06, DD-r²SCAN, HISS and r²SCAN"}, "range_of_λ_among_the_hybrids_as_percent_of_its_mean": 7}, "atoms_in_HSE06": {"orbital_that_takes_the_carrier": "By Löwdin's projections at x = 0.5 and one k-point, which can make like atoms differ, it has 67% on Cu1 (mostly d) and 15% on Si1 (mostly p), and 1% on the half of the atoms that is furthest from the defect.", "bonds_and_near_distances_that_change_most_Å_from_-2_to_-3": ["O5–Cu1 2.076 → 2.472", "O3–Cu1 2.122 → 2.328", "Si1–Cu1 2.289 → 2.183", "O6–Mg1 2.150 → 2.237", "O5–Mg1 2.031 → 1.955", "O4–Cu1 1.957 → 2.030"], "columns": "atom | place at x = 0, in Å from the defect's middle | move to x = 1, in Å | moments at x = 0 and 1, in μB | Bader charges likewise", "nearest_atoms": ["O1 | 2.68 -1.25 -2.13 | -0.01 0.02 0.01 | 0.00 0.00 | -1.65 -1.65", "O2 | 0.63 -1.09 -0.87 | -0.01 -0.01 0.03 | 0.00 0.00 | -1.68 -1.68", "Mg1 | 0.01 -0.07 0.73 | -0.07 0.01 0.03 | 0.00 0.00 | 1.76 1.76", "Cu1 | -2.12 1.15 1.72 | -0.16 0.13 -0.07 | 0.70 0.00 | 0.79 0.32", "Si1 | -2.56 2.94 3.08 | -0.04 0.00 -0.05 | 0.10 0.00 | 2.43 2.22", "Si2 | 2.41 -1.34 -0.53 | -0.02 0.00 0.01 | 0.00 0.00 | 3.32 3.32", "Si3 | -0.33 -1.22 -2.15 | -0.01 0.01 0.03 | 0.00 0.00 | 3.34 3.34", "Si4 | 4.44 -1.10 -2.04 | 0.00 -0.01 0.03 | 0.00 0.00 | 3.33 3.33", "O3 | -0.64 1.69 0.29 | 0.06 -0.07 -0.20 | 0.03 0.00 | -1.61 -1.65", "O4 | -2.04 -0.51 0.68 | -0.03 -0.01 0.04 | 0.02 0.00 | -1.60 -1.62", "O5 | -0.46 0.34 2.66 | 0.22 0.00 0.01 | 0.04 0.00 | -1.59 -1.64", "O6 | 2.16 -0.08 0.65 | 0.01 0.00 0.00 | 0.00 0.00 | -1.69 -1.69"]}, "curves_in_HSE06": {"columns": "x | Q in u½Å | the cell's energy in eV above its own minimum, of Mg_Si–Cu_i(-2) | of Mg_Si–Cu_i(-3). Brackets mark a point that the curve leaves out, as one charge's electrons are changing their state there or before it, and a dash one that wasn't obtained.", "points": ["-1.25 | -4.23 | 2.668 | 5.309", "-0.98 | -3.33 | 1.453 | 3.734", "-0.70 | -2.35 | 0.643 | 2.497", "-0.38 | -1.29 | 0.173 | 1.539", "0.00 | 0.00 | 0.000 | 0.753", "0.25 | 0.85 | 0.062 | 0.410", "0.50 | 1.69 | 0.233 | 0.178", "0.75 | 2.54 | 0.498 | 0.044", "1.00 | 3.39 | 0.845 | 0.000", "1.45 | 4.90 | 1.650 | 0.134", "1.95 | 6.59 | 2.804 | 0.599", "2.45 | 8.28 | (4.136) | 1.408", "2.96 | 10.01 | – | 2.615"]}, "repeats": {"HSE06_in_72_sites_at_one_k_point": {"note": "An atom ended 0.5 Å from its start.", "level_above_valence_band_eV": 6.19, "distance_u½Å": 3.84, "relaxation_energies_eV": [1.26, 1.13], "barriers_eV": {"electron": 0.07, "hole": "over 2.5"}, "sum_of_that_cell's_own_two_relaxation_energies_at_those_structures_eV": {"HSE06 in our DFT code": 1.55, "HSE06 in VASP 6.6.1, at 600 eV": 1.553}}}, "host_crystal": {"primitive_cell_Å": ["4.9192 0.0000 0.0000", "-2.4596 4.2602 0.0000", "0.0000 0.0000 5.4160"], "supercell_matrix": [[-2, 1, 0], [-2, -3, 0], [2, 1, 2]], "nearest_image_Å": 13, "means_over_directions_in_r²SCAN": {"optical_permittivity": 2.4, "static_permittivity": 4.5, "mean_longitudinal_optical_phonon_meV": 124}, "masses_of_one_band_and_valley_in_HSE06": {"electron": {"density_of_states": 0.49, "harmonic_mean": 0.49}, "hole": {"density_of_states": 4.2, "harmonic_mean": 3.0}}}, "notes_on_the_results": {"notes_with_values_in_HSE06_unless_they_name_another_method": ["This Mg_Si–Cu_i(-2) lies 0.84 eV above the lowest that was found at that charge, and so is metastable. The level between the two charges' lowest states is at 7.06 eV from the valence band's edge.", "In Mg_Si–Cu_i(-2), Mg has left its site.", "In Mg_Si–Cu_i(-2) an atom has taken another's site.", "In Mg_Si–Cu_i(-3), Mg has left its site.", "In the search for starts this pair at -3 lay above its separated parts at every Fermi level, so there it isn't bound, and would last only while they can't move.", "In HSE06, DD-r²SCAN, HISS and r²SCAN the charge correction of Mg_Si–Cu_i(-3) is large or fits poorly, so the level is less sure.", "A level that involves a strongly relaxed state can depend on the cell. "]}, "run_times": ["HSE06 relaxation and search for lower electronic states in our DFT code, 4 runs (145 atoms): 23 to 27 s each on one H100.", "HSE06 in our DFT code: both charges' relaxations, the points of both curves, and the searches for lower electronic states, 2 runs (73 to 145 atoms): 80 to 135 s each on one H100.", "HSE06 relaxation of the perfect supercell, and band edges in the primitive cell, in our DFT code, 2 runs (72 to 144 atoms): 14 to 15 s each on one H200.", "HSE06 electron–phonon couplings with the band edges in our DFT code (145 atoms): 126 s on one H100.", "DD-r²SCAN in our DFT code: both charges' relaxations, the points of both curves, and the searches for lower electronic states (145 atoms): 226 s on one H100.", "DD-r²SCAN relaxation of the perfect supercell, and band edges in the primitive cell, in our DFT code (144 atoms): 14 s on one H200.", "HISS in our DFT code: both charges' relaxations, the points of both curves, and the searches for lower electronic states (145 atoms): 205 s on one H100.", "HISS relaxation of the perfect supercell, and band edges in the primitive cell, in our DFT code (144 atoms): 24 s on one H200.", "r²SCAN in our DFT code: both charges' relaxations, the points of both curves, and the searches for lower electronic states (145 atoms): 790 s on 32 vCPUs (Intel Xeon Platinum 8488C).", "r²SCAN relaxation of the perfect supercell, and band edges in the primitive cell, in our DFT code (144 atoms): 10 s on 32 vCPUs (AMD EPYC)."]}